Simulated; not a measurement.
{"formula": "Zn2Sn2Sb3P", "space_group": "C2", "property": "Pockels effect", "method": {"name": "r²SCAN perturbation theory for χ⁽²⁾, the Raman tensors and the Born charges, and r²SCAN+rVV10 finite displacements for the vibrations at Γ, in a clamped cell at 0 K and at low optical frequency", "program": "The DFT code, with our own scripts for combining those by Veithen, Gonze and Ghosez's formula", "known_error": "The error of these figures isn't known, since our tests against measurement counted no such run."}, "notes": ["If spin–orbit coupling, which this response leaves out, makes the real gap narrower than r²SCAN's is without it, the electrons' response is probably larger, and if it closes or inverts the gap these values don't hold.", "The remaining notes are on the crystal's structure and ground state.", "The ground state's two gaps alone don't show whether spin–orbit coupling has inverted the bands.", "With spin–orbit coupling a gap in r²SCAN+rVV10 is usually too narrow, unless the bands are inverted, so it needn't be nearer the real one than the gap without."], "caution": "Some of these results are doubtful; see the notes after them.", "values": {"largest_r_pm_per_V": null, "largest_n3r_pm_per_V": null, "largest_n3r_over_the_permittivity_along_the_field_pm_per_V": null}, "structure": {"cell": {"a": 13.663, "b": 6.126, "c": 6.108, "beta": 116.38}, "sites": [["Zn", "4c", 0.1148, 0, 0.8399], ["Sn", "4c", 0.1212, 0.4611, 0.3856], ["Sb", "2a", 0, 0.7525, 0], ["Sb", "4c", 0.2494, 0.7282, 0.7824], ["P", "2b", 0, 0.2131, 0.5]], "relaxed_in": "r²SCAN+rVV10", "starting_structure": "a calculated one from the Open Quantum Materials Database"}, "ground_state": {"method": "r²SCAN+rVV10", "program": "dft", "energy_above_hull_meV_per_atom": 21, "magnetic_order": "none"}, "notes_on_the_results": {"notes": ["This run failed a check, so its figures are only in these notes, as calculated, and aren't given as values. In r²SCAN+rVV10 the least direct gap is only 0.31 eV, under our limit of 0.7 eV, below which a response of third order depends strongly on the gap, and may not be converged.", "The electrons' response keeps r²SCAN's own gap, which is about 0.3 eV on its k-mesh, though a mesh can miss the band edges. The cell is clamped, as above its acoustic resonances, so the part that a piezoelectric strain adds is left out.", "r in pm/V, with its electrons' and its ions' parts in brackets, and x along a, y along b and z normal to both: r₆₁ = +5.26 (+6.84, −1.58), r₁₂ = +4.82 (+5.95, −1.13), r₆₃ = −4.16 (−4.51, +0.35), r₄₁ = −4.02 (−4.57, +0.55), r₅₂ = −3.83 (−4.40, +0.56), r₃₂ = −3.48 (−4.07, +0.60), and the other independent entries are smaller.", "The largest coefficient for any polarisation of the light and direction of the field is 8.20 pm/V, for light polarised at θ = 74° from z and φ = 139° from x, and a field at θ = 71° from z and φ = 143° from x. The clamped permittivity along that field is 18.8.", "Of that coefficient, taken as positive, the electrons give +10.0 pm/V and the ions −1.82. The ions' largest parts come from the vibrations at 307 cm⁻¹ (−0.56 pm/V, with its kinetic energy 86% on P and 12% on Sn), 310 cm⁻¹ (−0.43 pm/V, with 83% on P) and 195 cm⁻¹ (−0.37 pm/V, with 42% on Sb, 29% on Zn and 28% on Sn).", "The electrons' refractive index n at low frequency is 3.785 for light polarised at θ = 19° from z and φ = 0° from x; 3.963 along b; 4.202 at θ = 71° from z and φ = 180° from x (x lies along a, and z is normal to a and b). A field E changes the refractive index n by −n³rE/2.", "The product n³r reaches 569 pm/V, for about the same light and field as r.", "The ratio of n³r to the clamped permittivity along the field reaches 30.7 pm/V, for light polarised at θ = 73° from z and φ = 145° from x, and a field at θ = 72° from z and φ = 131° from x. There n is 4.127, the clamped permittivity is 18.3, and r is 8.02 pm/V, of which the electrons give +9.76 pm/V and the ions −1.74. The ions' largest parts come from the vibrations at 310 cm⁻¹ (−0.56 pm/V, with its kinetic energy 83% on P) and 195 cm⁻¹ (−0.52 pm/V, with 42% on Sb, 29% on Zn and 28% on Sn).", "The remaining notes are on the crystal's structure and ground state.", "In r²SCAN+rVV10, a gap as narrow as this crystal's is often half the real one, or less."]}, "run_times": {"this_property": ["r²SCAN DFPT Raman tensors and χ⁽²⁾ with their ground state (8 atoms, 4×4×4 k-mesh, 9×9×9 k-mesh for the density and further k-points of its own for the field's response): 41 min on 16 vCPUs (AMD EPYC).", "r²SCAN+rVV10 finite-difference Γ-point phonons with their ground state (8 atoms, 200 k-points): 3.2 min on 16 vCPUs (AMD EPYC).", "r²SCAN DFPT permittivity and Born charges with their ground state (8 atoms, 200 k-points, further k-points of its own for the field's response): 23 min on 4 vCPUs (Intel Xeon Platinum 8375C).", "Together these used 13 vCPU-hours."]}}